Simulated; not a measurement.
{"formula": "Sc2FePt3Si4", "space_group": "P-4m2", "property": "magnetocrystalline anisotropy and orbital moments", "method": {"name": "r²SCAN with spin–orbit coupling, in the projected form, by second variation, summed by tetrahedra", "program": "dft", "known_error": "On 20 ferromagnetic metals in our tests, given their measured structures and orders, it had the measured easy direction for 16 and the anisotropy constant within a factor of two for 10, but another order can reverse its sign. r²SCAN has no unique form for spins that can tilt. On 60 random magnets with small cells, in the DFT code but with smearing, older PAW data and coarser k-meshes, the spin–orbit part in its multicollinear form, which we trust less, differed from the projected form's by a median of 21%, and had the other sign for 6. In the projected form, second variation came within 10% of self-consistent runs for 56 of the 58 of those that had both."}, "notes": ["In the calculated order, spins are opposed in half of the Fe–Fe pairs at 3.89 Å and in all at 5.49 Å. The real crystal's pattern can be another.", "With so heavy an element, second variation can be a third off a self-consistent result.", "The anisotropy is for 0 K, and includes the dipolar energy. We haven't tested the orbital moments against measurements.", "An element's sites are numbered as they come in the structure.", "The remaining notes are on the crystal's structure and ground state.", "r²SCAN puts the magnetic metals Cr, Fe and Co too low in energy beside many of their compounds, so one that has been made can seem unstable, most of all where that element is among its competing phases.", "r²SCAN can give a metal moments that are too large, or that the real one lacks, and can choose the wrong order."], "caution": "The crystal's structure or ground state is in some doubt; see the notes after the results.", "values": {"anisotropy_constant_MJ_per_m3": 1.16, "anisotropy_energy_meV_per_magnetic_atom": 1.1, "easy_axis": "a", "hard_axis": "c", "direction_is_clear_of_the_k_point_error": true, "orbital_moments_μB": {"spins along a": {"Sc": -0.003, "Fe": 0.088, "Si3": 0.001}, "spins along b": {"Sc": -0.006, "Fe": 0.079, "Si3": -0.003}}}, "structure": {"cell": {"a": 3.885, "c": 10.462}, "sites": [["Sc", "2g", 0, 0.5, 0.2336], ["Fe", "1a", 0, 0, 0], ["Pt", "1b", 0.5, 0.5, 0], ["Pt", "2g", 0, 0.5, 0.6384], ["Si", "1c", 0.5, 0.5, 0.5], ["Si", "1d", 0, 0, 0.5], ["Si", "2g", 0, 0.5, 0.8641]], "relaxed_in": "r²SCAN", "starting_structure": "a calculated one from the Alexandria database"}, "ground_state": {"method": "r²SCAN", "program": "dft", "energy_above_hull_meV_per_atom": 70, "magnetic_order": "antiferromagnetic"}, "notes_on_the_results": {"notes": ["Spin–orbit coupling is added to the collinear state by second variation. In r²SCAN the spin moments within atomic spheres are Fe ±2.22; Si3 ±0.04 and 0.00 μB.", "The easiest direction is a. Spins along b cost 1.15 meV per magnetic atom more, and along c, the hardest, 3.09. The barrier between the first two is K = 1.16 MJ/m³, to within about 0.07 from the k-points and how they are summed. The order has less symmetry than the crystal, and this is for the domain whose spins are reversed by the shortest step along b and kept by that along a.", "In meV per magnetic atom, the energy along b less that along a is made of +1.15 from spin–orbit coupling in second variation with smearing, −0.02 from removing the smearing and +0.02 from the dipolar fields between the atoms (without a sample's shape). Half the change in each element's spin–orbit energy is Sc +0.00, Fe +0.18, Pt +1.02, Si +0.00. That splits what two elements cause together equally between them, and would add up to the first part if second order were exact.", "Orbital moments are means over a site's atoms, projected on orthogonalised (Löwdin) atomic orbitals, in second variation, and positive where parallel to the atom's spin.", "The dipolar part is summed over the spin density of the run without spin–orbit coupling. It leaves out each atom's field on itself, taking an atom to be all the points that lie nearest to it.", "In its projected form, r²SCAN sees the spin density only along the direction that is being tested, so a tilt of the spins away from that direction has no exchange field.", "The finest k-mesh has 4,860 points. The directions' energies are summed on it by tetrahedra, which have no smearing but converge more slowly with the k-mesh. The density, the spin and orbital moments and the elements' shares have a Gaussian smearing of 0.1 eV. The PAW data and the cutoff, of 627 eV, are the defaults of the DFT code.", "The remaining notes are on the crystal's structure and ground state.", "In its magnetic order, a distortion strains the crystal by up to 1.1% and shifts atoms by up to 0.05 Å, which is averaged out in the structure that is given."]}, "run_times": {"this_property": ["r²SCAN single point (20 atoms, 180 k-points, spin-polarised): 2.2 min on 8 vCPUs (Intel Xeon).", "NumPy and SciPy, dipolar sum over the spin density: 17 s on 8 vCPUs (Intel Xeon).", "r²SCAN single point with force-theorem magnetic anisotropy, continued from the converged state, 2 runs (20 atoms, 180 k-points, spin-polarised): 20 min (1,440-point k-mesh for the non-self-consistent bands) and 42 min (4,860-point k-mesh for the non-self-consistent bands) on 8 vCPUs (Intel Xeon).", "Together these used 8.6 vCPU-hours."]}}